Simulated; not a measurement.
{"formula": "NiMn3Cl8", "space_group": "C222", "property": "refractive index and optical absorption", "method": {"name": "r²SCAN+U by independent particles, moved to HSE06's gap, without excitons, local fields, phonons or spin–orbit coupling", "program": "dft", "known_error": "We have no test on magnets, and in our tests on 54 other crystals with direct gaps over 1.2 eV, it missed the refractive index measured below the gap by 3% on average."}, "notes": ["In a magnet one shift for all transitions is crude, and those within an ion's own shell, which colour many such crystals, are missing.", "The onsets share the error of HSE06's gap. In our tests on 44 magnetic insulators of 3d metals, HSE06 missed the measured gap, mostly an edge of absorption, by 0.7 eV on average, and was usually too wide.", "The remaining notes are on the crystal's structure and ground state.", "In our tests on five chlorides and bromides, the gap in r²SCAN with a U was up to 1.5 eV too narrow.", "r²SCAN+U can choose the wrong magnetic order, or give one to a crystal that really has none."], "caution": "Some of these results are doubtful; see the notes after them.", "structure": {"cell": {"a": 7.223, "b": 10.57, "c": 7.243}, "sites": [["Ni", "2a", 0, 0, 0], ["Mn", "2d", 0, 0, 0.5], ["Mn", "4k", 0.25, 0.25, 0.2473], ["Cl", "4g", 0, 0.2272, 0], ["Cl", "4h", 0, 0.2388, 0.5], ["Cl", "8l", 0.2381, 0.0118, 0.2399]], "relaxed_in": "r²SCAN+U (U = 2.4 eV on Ni and 1.7 eV on Mn)", "starting_structure": "a calculated one from the Alexandria database"}, "values": {"refractive_index_at_long_wavelengths": 1.81, "electronic_permittivity": 3.28, "refractive_index_at_589_nm": 1.84, "refractive_index_at_589_nm_by_polarisation": {"along a": 1.83, "along b": 1.84, "along c": 1.86}, "birefringence_at_long_wavelengths": 0.02, "birefringence_at_589_nm": 0.022, "abbe_number": 36, "onset_of_direct_absorption_at_1_per_μm_eV": 3.99, "onset_above_band_gap_eV": 0.17, "onset_of_direct_absorption_at_10_per_μm_eV": 5.7, "direct_absorption_at_589_nm_per_μm": 0, "efficiency_of_an_ideal_solar_cell_0.5_μm_thick_by_direct_absorption_percent": 0.1}, "ground_state": {"method": "r²SCAN+U", "program": "dft", "energy_above_hull_meV_per_atom": 29, "magnetic_order": "antiferromagnetic", "kind_of_order_is_decided_in_this_method": false}, "notes_on_the_results": {"notes": ["Every transition is moved up by 1.05 eV, which makes the least direct gap 3.85 eV, as in HSE06. The band gap in HSE06 is 3.82 eV, and without phonons nothing is absorbed between the two.", "The transition across r²SCAN+U's least direct gap is weak: its Kane energy 2|p|²/m is 0.06 eV, as a mean over polarisations (0.00 along a, 0.17 along b and 0.00 along c). No transition at that point up to 3.0 eV higher has a mean Kane energy of 1 eV.", "Some polarisation reaches 1 per μm at 3.86 eV, and at 4.02 eV all of them do, a spread of 0.17 eV. By axis, it is first reached at 3.97 eV along a, 3.86 eV along b and 4.00 eV along c. In between, the strongest absorption falls back to 1.0 per μm, at 3.97 eV.", "Up to 11 eV, the mean ε₂, smoothed by 0.1 eV, has peaks of 2.5 at 6.8 eV and 4.3 at 9.5 eV.", "The order of its spins splits polarisations that the given structure makes alike, so the spread of the onsets is unsure, and the birefringence may owe something to that order.", "The remaining notes are on the crystal's structure and ground state.", "The magnetic order is undecided, since the lowest states are too close to rank with confidence."]}, "run_times": {"this_property": ["HSE06 single point with band energies (24 atoms, 18 k-points, bands at 8 k-points, spin-polarised): 2.1 min on 16 vCPUs (Intel Xeon).", "r²SCAN+U single point with independent-particle optics (24 atoms, 72 k-points, 36-point k-mesh for the optics, 262 bands, k·p interpolation between the k-points, spin-polarised): 3.0 min on 16 vCPUs (Intel Xeon).", "r²SCAN+U single point with independent-particle optics (24 atoms, 72 k-points, 1 k-point for the optics, 87 empty bands, spin-polarised): 91 s on 16 vCPUs (Intel Xeon).", "Together these used 1.8 vCPU-hours."]}}